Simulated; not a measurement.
{"formula": "Rh4GeAs3", "space_group": "Pm", "property": "plasma frequency and Fermi velocity", "method": {"name": "r²SCAN", "program": "The DFT code and BoltzTraP2 26.3.1", "known_error": "In our tests on 28 metals, its plasma frequencies missed the measured ones by 13% in the median and were mostly too high, most of all in the magnets Fe and FeSn, at 1.7 and 2.6 times the measured."}, "notes": ["BoltzTraP2 interpolated the bands from 455 irreducible k-points. The sums over the Fermi surface are at 300 K, without spin–orbit coupling. The plasma frequency is Drude's, unscreened. All electrons are taken to have one mean free path λ, which isn't calculated. Correlations that make electrons heavier are left out."], "structure": {"cell": {"a": 5.591, "b": 3.619, "c": 6.103, "beta": 90.09}, "sites": [["Rh", "1a", 0, 0, 0], ["Rh", "1a", 0.4993, 0, 0.8931], ["Rh", "1b", 0.0004, 0.5, 0.3916], ["Rh", "1b", 0.4979, 0.5, 0.499], ["Ge", "1a", 0.8043, 0, 0.6077], ["As", "1a", 0.3064, 0, 0.2813], ["As", "1b", 0.1875, 0.5, 0.777], ["As", "1b", 0.6959, 0.5, 0.1086]], "relaxed_in": "r²SCAN", "starting_structure": "a calculated one from the Open Quantum Materials Database"}, "values": {"plasma_frequency_eV": 2.95, "rms_fermi_velocity_1e5_m_per_s": 3.56, "resistivity_times_mean_free_path_1e-16_ohm_m2": 23.6, "lowest_plasma_frequency_eV": 2.14, "highest_plasma_frequency_eV": 3.46, "resistivity_times_mean_free_path_along_best_axis_1e-16_ohm_m2": 18.7, "resistivity_times_mean_free_path_along_worst_axis_1e-16_ohm_m2": 43.4}, "ground_state": {"method": "r²SCAN", "program": "dft", "energy_above_hull_meV_per_atom": 7, "magnetic_order": "none"}, "notes_on_the_results": {"notes": ["The plasma frequency is 3.46 eV along b, 3.08 at 2° from the normal to the ab plane and 2.14 at 2° from a, with a root mean square of 2.95. On their own k-mesh, these sums have 0.41 states per eV and atom at the Fermi level.", "The resistivity times λ is 18.7 × 10⁻¹⁶ Ω m² along b, 19.8 at 3° from the normal to the ab plane and 43.4 at 3° from a, with a harmonic mean of 23.6."]}, "run_times": {"this_property": ["r²SCAN single point with band energies, 3 runs (8 atoms, 400 k-points): from 16 s (bands at 171 k-points) to 19 s (bands at 320 k-points) on 16 vCPUs (AMD EPYC), summing to 53 s.", "BoltzTraP2, band interpolation and Boltzmann transport, 2 runs (8 atoms, 4 bands): 4 s (171 irreducible k-points) and 4 s (455 irreducible k-points) on 4 vCPUs (Intel Xeon).", "Together these used 15 vCPU-minutes."]}}